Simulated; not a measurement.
{"formula": "In3AlSb4", "space_group": "P-43m", "property": "point defect", "of": {"defect": "Al vacancy"}, "method": {"name": "r²SCAN+rVV10 supercell at one k-point, searched from several starting structures in PBEsol, corrected for its size, and set against HSE06's band edges", "program": "VASP 6.6.1, with our DFT code for the band edges and the permittivity, and pydefect 0.10.1 for the correction", "known_error": "This sort of defect wasn't checked systematically, but donors' levels deeper than 0.1 eV were 0.4 eV from measured ones on average, and anion vacancies' 0.6 eV; formation energies were 0.5 eV off for Schottky and Frenkel pairs, nearly all in halides, and a like calculation of neutral oxygen vacancies was 0.8 eV off."}, "notes": ["Charges from +3 to −3 were calculated, in a supercell of 48 atoms whose images lie 11.1 Å apart. There, at one mean-value k-point, away from Γ, VASP relaxed 37 defect structures with PBEsol, and then, with r²SCAN+rVV10, the best at each charge that the defect held. A relaxation stops, often at its first step in the second functional, once it is predicted to gain under 4 meV more in the first or 8 meV in the second, and that gain is counted. One that runs out of steps may have up to 50 meV left. The size correction (after Kumagai and Oba) uses a static permittivity of 15.2.", "At a charge of −1 or above, the vacancy's holes can bond the anions around it in many ways. So further starting structures brought those anions together, or moved one towards the empty site. The most promising new structures, if any, were also relaxed in r²SCAN+rVV10, and count where it finds them clearly lower. A still lower one isn't ruled out.", "The remaining notes are on the crystal's structure and ground state.", "Without spin–orbit coupling, a narrow gap in r²SCAN+rVV10 of a compound of Sb, Te, Hg or Tl can be too wide as well as too narrow.", "With spin–orbit coupling a gap in r²SCAN+rVV10 is usually too narrow, so it needn't be nearer the real one than the gap without."], "caution": "Some of these results are doubtful; see the notes after them.", "values": {"host_band_gap_eV": 0.84, "stable_charges": [1, -3], "transition_levels": [{"charges": "+1/-3", "above_valence_band_eV": 0.39, "below_conduction_band_eV": 0.45}], "formation_energy_with_fermi_level_at_valence_band_top_eV": {"+3": 2.18, "+2": 2.29, "+1": 1.88, "0": 2.53, "-1": 2.79, "-2": 3.16, "-3": 3.44}, "formation_energy_with_fermi_level_in_mid_gap_eV": 2.18, "growth_for_these_energies": {"favours_the_defect": "most", "chemical_potentials_from_elements_at_0_K_eV": {"Al": -0.48}, "in_equilibrium_with": ["the phases into which the crystal would decompose, in its place", "elemental Sb", "solid InSb from the Materials Project", "solid InAlSb₂ from Alexandria"]}, "opposite_growth": {"chemical_potentials_from_elements_at_0_K_eV": {"Al": -0.08}, "in_equilibrium_with": ["the phases into which the crystal would decompose, in its place", "elemental In", "solid InSb from the Materials Project", "solid InAlSb₂ from Alexandria"], "adds_to_formation_energy_eV": 0.4}, "capture_of_a_carrier": {"charge_before": -2, "captures": "electron", "zero_phonon_line_eV": 0.56, "relaxation_energy_eV": 0.1, "mean_phonon_energy_meV": 15, "huang_rhys_factor": 7.1, "classical_barrier_to_nonradiative_capture_eV": 0.5, "emission_peak_if_radiative_eV": 0.45, "emission_width_at_300_K_eV": 0.17}}, "structure": {"cell": {"a": 6.427}, "sites": [["In", "3c", 0, 0.5, 0.5], ["Al", "1a", 0, 0, 0], ["Sb", "4e", 0.2415, 0.2415, 0.2415]], "relaxed_in": "r²SCAN+rVV10", "starting_structure": "an ordered model of a disordered alloy, made by putting other elements into a structure from the Materials Project or the Crystallography Open Database and relaxing it with the learned potential PET-OMat"}, "ground_state": {"method": "r²SCAN+rVV10", "program": "our DFT code", "energy_above_hull_meV_per_atom": 6, "magnetic_order": "none"}, "notes_on_the_results": {"notes": ["Aligned by the mean electrostatic potential, HSE06's valence-band top lies 0.14 eV below r²SCAN+rVV10's, and its conduction-band bottom 0.10 eV above r²SCAN+rVV10's, whose gap is 0.59 eV with the supercell's settings. These values leave out spin–orbit coupling, which narrows the ground state's gap by 0.21 eV. Unless it is said below, a deep level stays put while those edges move, so its depth changes by that edge's shift.", "The level (+1/−3) takes more than one electron at once (negative U), and there the charge 0 lies 0.26 eV higher, −1 lies 0.13 eV higher and −2 lies 0.11 eV higher.", "At a charge of −3, its 4 nearest Sb (at first 2.69 Å away) move about 0.3 Å inwards. At a charge of +1, one Sb atom nearby moves 2.4 Å, into the empty site, and then has 3 Sb at 2.88 Å.", "At a charge of −1 it or the atoms near it can rearrange, but the best such structure that was found misses being stable by 0.13 eV where it comes nearest: one Sb atom nearby moves 2.4 Å, into the empty site, and then has 3 Sb at 2.87 to 2.90 Å.", "These energies put the crystal 6 meV per atom above its competing phases of other formulas, which is within the functional's error, so it is taken as level with them, which narrows the chemical potentials' range or fixes them.", "At a charge of −2 the defect can capture an electron from the conduction-band bottom, which frees 0.56 eV. The atoms then move, by 2.7 amu^½ Å in mass-weighted distance, and give 0.10 eV to phonons, so the emission peaks at 0.45 eV. By the forces that set off that motion, the phonons' mean energy is 15 meV, and so the Huang–Rhys factor is 7.1. That makes the band 0.09 eV wide at half its height in the cold, and 0.17 eV at 300 K. The two states' parabolas cross 0.50 eV up, which is the classical barrier to capture without light. Any error in HSE06's gap passes into these energies. This capture is at the level (−2/−3), 0.28 eV above the valence-band top and 0.56 eV below the conduction-band bottom. That isn't among the levels above, since the state at a charge of −2 misses being stable by 0.11 eV where it comes nearest. In that state, with one unpaired electron and 33% of the atoms' spin on one Sb, its 4 nearest Sb (at first 2.69 Å away) move about 0.3 Å inwards. Stiff modes rule the phonons' mean energy, so the Huang–Rhys factor is a lower bound. In our tests in GaN, this method's emission peaks were 0.15 to 0.9 eV too low.", "At a charge of +1 it has in effect become Sb on Al's site beside a vacancy of Sb. No barrier to that change was calculated, so a plain vacancy may persist, with other levels. Only the nearest neighbours are listed, so longer bonds may be left out.", "The remaining notes are on the crystal's structure and ground state.", "Another structure of this formula, one built by analogy with a form of In₃GaSb₄, in space group I-42m, lies 5 meV per atom below the crystal."]}, "run_times": {"this_property": ["Our DFT code, r²SCAN single point, 2 runs (8 atoms): 11 s (32 k-points) and 18 s (128 k-points) on 4 vCPUs (Intel Xeon).", "Our DFT code, r²SCAN single point with band energies, 3 runs (8 atoms, 5×5×5 k-mesh): from 14 s (bands at 4 k-points) to 20 s (bands at 36 k-points) on 4 vCPUs (Intel Xeon), summing to 49 s.", "Our DFT code, HSE06 single point with band energies (8 atoms, 54 k-points, bands at 2 k-points): 29 s on 16 vCPUs (AMD EPYC).", "Our DFT code, r²SCAN DFPT Γ-point phonons, permittivity and Born charges with their ground state (8 atoms, 128 k-points, further k-points of its own for the field's response): 39 s on 16 vCPUs (AMD EPYC).", "pydefect, finite-size charge corrections, 45 runs: 2 to 5 s each on 4 vCPUs (Intel Xeon), summing to 1.8 min.", "Its runs, timed or not, include those on the perfect crystal, and any on an element, but not those behind its hull of competing phases."]}}